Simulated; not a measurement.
{"material": "monolayer GeS on W(100)", "family": "contacts to monolayer semiconductors", "design": {"channel": "GeS", "contact": "W", "face": "(100)"}, "system": "monolayer GeS on W(100)", "channel": "GeS", "contact": "W", "contact_structure": "bcc", "contact_face": "(100)", "method": "One unstrained sheet on a slab of the contact, relaxed in r²SCAN+rVV10 by our DFT code, with 0.1 eV of Gaussian smearing, from a structure that the learned potential PET-MAD had chosen and relaxed. The free sheet's HSE06 band edges, with spin–orbit shifts from r²SCAN in VASP, are placed by the electrostatic potential at the sheet's innermost atoms. The values are the cells' weighted mean.", "check_against_measurements": {"summary": "Against published spectra of 18 monolayers on clean conductors (such as those of Bruix et al.), hole barriers were 0.20 eV off (root mean square, and 0.64 at worst), and the change from one channel to another 0.13 eV off, while three monolayer transistors' electron barriers (Xing et al. and Liu et al.) were 0.16 to 0.63 eV under the calculated ones. The change from one contact to another is much less sure: in those spectra it was 0.23 eV off, no better than predicting no change (0.20), and in devices, mostly of thicker flakes that were calculated as one sheet, it was 0.34 eV off against 0.42, a gain that rests on one laboratory's series, with only 5 of 14 large calculated changes measured at half their size or more. One more measured contact gave no result, as its relaxation didn't settle. A later comparison, with one spectrum each of MoSSe, WSSe, PtTe₂, phosphorene, arsenene and PbI₂ (such as that of Sakano et al.), was worse: their hole barriers were 0.38 eV off (0.73 for phosphorene), and a change of channel 0.41 eV, against 0.73 for predicting none. Beyond those, only the dichalcogenides of Mo and W, PtSe₂, InSe and GaSe were compared. The other properties, the metallic compounds and most of the other contacts weren't.", "properties": {"electron barrier": {"bar": "missed, with an error of 0.23 eV in a change of contact in spectra, against 0.20 for predicting no change, though it met the bar in devices and, over all the spectra, for a change of channel", "least_change_taken_as_resolved": "0.45 eV"}, "hole barrier": {"bar": "missed, with an error of 0.23 eV in a change of contact in spectra, against 0.20 for predicting no change, though it met the bar in devices and, over all the spectra, for a change of channel", "least_change_taken_as_resolved": "0.45 eV"}}, "failed": {"a barrier's change between two contacts, against spectra": "an error in a change of 0.23 eV, against a bar of 0.40 and 0.20 for predicting no change, though it beat that against devices"}}, "limits": "This is an ideal, clean and static contact to an undoped sheet, unlike a metal that is evaporated straight onto one. The free sheet's edges are moved rigidly, which leaves out the contact's screening of the gap and the mixing of their states. Barriers read from transistors can be far lower. Only pure Fe, Co and Ni have spin, and no charge density wave is looked for, though a contact's free top layer can relax into one. The sheet can shift one thin slab's work function by up to about 0.3 eV.", "caution": "Some of these results are doubtful; see the notes after them.", "definitions": "The electron barrier is the sheet's conduction edge less the Fermi level, and the hole barrier the Fermi level less its valence edge. The spacing is between the two facing planes of atoms. The work of separation parts the two without letting either relax.", "free_sheet": {"structure": "puckered", "lattice_A": [3.532, 4.607], "ionisation_energy_eV": 5.555, "electron_affinity_eV": 3.155}, "values": {"electron_barrier_eV": 1.029, "hole_barrier_eV": 1.37, "work_function_of_slab_underside_eV": 4.225, "vacuum_level_change_on_adding_sheet_eV": 0.135, "rigid_work_of_separation_J_per_m2": 5.217, "spacing_between_outer_planes_A": 1.631}, "cells": [{"contact_thickness": "6 planes", "contact_strains": [-0.0005, -0.0224], "area_A2": 97.64, "weight": 0.5, "values": {"electron_barrier_eV": 1.027, "hole_barrier_eV": 1.373, "work_function_of_slab_underside_eV": 4.233, "vacuum_level_change_on_adding_sheet_eV": 0.127, "rigid_work_of_separation_J_per_m2": 5.198, "spacing_between_outer_planes_A": 1.632}, "largest_force_eV_per_A": 0.072, "structure_from_learned_potential": {"cell_A": [[7.065, 0.0, 0.0], [0.0, 13.82, 0.0], [0.0, 0.0, 26.819]], "symbols": ["Ge", "Ge", "S", "S", "Ge", "Ge", "S", "S", "Ge", "Ge", "S", "S", "Ge", "Ge", "S", "S", "Ge", "Ge", "S", "S", "Ge", "Ge", "S", "S", "W", "W", "W", "W", "W", "W", "W", "W", "W", "W", "W", "W", "W", "W", "W", "W", "W", "W", "W", "W", "W", "W", "W", "W", "W", "W", "W", "W", "W", "W", "W", "W", "W", "W", "W", "W", "W", "W", "W", "W", "W", "W", "W", "W", "W", "W", "W", "W", "W", "W", "W", "W", "W", "W", "W", "W", "W", "W", "W", "W"], "positions_A": [[4.702, 4.564, 16.992], [6.597, 6.518, 19.709], [4.728, 4.869, 19.334], [6.365, 7.031, 17.417], [4.987, 8.834, 17.178], [6.503, 11.761, 18.993], [4.871, 10.05, 19.208], [6.284, 11.734, 16.211], [4.946, 14.546, 16.15], [6.651, 16.092, 19.131], [4.827, 14.71, 18.583], [6.746, 17.18, 16.877], [9.231, 6.116, 16.078], [10.162, 6.62, 19.819], [8.436, 5.176, 19.323], [10.02, 7.946, 17.715], [7.83, 9.05, 15.987], [10.018, 11.579, 19.294], [8.173, 10.22, 19.355], [9.814, 11.862, 16.787], [8.671, 13.889, 16.651], [10.013, 16.11, 19.167], [8.358, 14.386, 18.908], [9.845, 16.772, 16.829], [5.714, 2.745, 14.759], [2.848, 1.463, 14.875], [-0.084, -0.097, 14.798], [4.246, 5.516, 14.706], [1.392, 3.984, 14.983], [5.639, 9.744, 14.852], [2.923, 8.279, 14.866], [-0.008, 6.873, 14.877], [4.23, 12.412, 14.877], [1.411, 11.181, 14.84], [4.918, 0.687, 13.225], [2.119, 13.151, 13.258], [6.346, 11.739, 13.212], [3.543, 3.468, 13.268], [0.692, 2.063, 13.278], [4.952, 7.591, 13.294], [2.096, 6.211, 13.288], [6.385, 4.844, 13.268], [3.539, 10.346, 13.295], [0.723, 8.974, 13.276], [4.239, 12.438, 11.644], [1.413, 11.056, 11.644], [5.652, 9.674, 11.644], [2.826, 1.382, 11.644], [7.065, 13.82, 11.644], [4.239, 5.528, 11.644], [1.413, 4.146, 11.644], [5.652, 2.764, 11.644], [2.826, 8.292, 11.644], [7.065, 6.91, 11.644], [3.532, 10.365, 10.09], [0.706, 8.983, 10.09], [4.946, 7.601, 10.09], [2.12, 13.129, 10.09], [6.358, 11.747, 10.09], [3.532, 3.455, 10.09], [0.706, 2.073, 10.09], [4.946, 0.691, 10.09], [2.12, 6.219, 10.09], [6.358, 4.837, 10.09], [2.826, 8.292, 8.422], [0.0, 6.91, 8.422], [4.239, 5.528, 8.422], [1.413, 11.056, 8.422], [5.652, 9.674, 8.422], [2.826, 1.382, 8.422], [0.0, 0.0, 8.422], [4.239, 12.438, 8.422], [1.413, 4.146, 8.422], [5.652, 2.764, 8.422], [2.12, 6.219, 7.0], [6.358, 4.837, 7.0], [3.532, 3.455, 7.0], [0.706, 8.983, 7.0], [4.946, 7.601, 7.0], [2.12, 13.129, 7.0], [6.358, 11.747, 7.0], [3.532, 10.365, 7.0], [0.706, 2.073, 7.0], [4.946, 0.691, 7.0]]}, "structure_after_dft": {"cell_A": [[7.065, 0.0, 0.0], [0.0, 13.82, 0.0], [0.0, 0.0, 26.819]], "symbols": ["Ge", "Ge", "S", "S", "Ge", "Ge", "S", "S", "Ge", "Ge", "S", "S", "Ge", "Ge", "S", "S", "Ge", "Ge", "S", "S", "Ge", "Ge", "S", "S", "W", "W", "W", "W", "W", "W", "W", "W", "W", "W", "W", "W", "W", "W", "W", "W", "W", "W", "W", "W", "W", "W", "W", "W", "W", "W", "W", "W", "W", "W", "W", "W", "W", "W", "W", "W", "W", "W", "W", "W", "W", "W", "W", "W", "W", "W", "W", "W", "W", "W", "W", "W", "W", "W", "W", "W", "W", "W", "W", "W"], "positions_A": [[4.42, 4.051, 16.828], [6.345, 6.097, 19.371], [4.621, 4.372, 19.176], [5.747, 6.5, 16.806], [4.389, 8.376, 16.817], [6.253, 11.394, 18.716], [4.608, 9.664, 18.831], [6.282, 11.661, 16.141], [4.939, 14.548, 16.157], [6.587, 15.946, 19.13], [4.747, 14.503, 18.532], [6.81, 17.161, 16.883], [9.205, 6.211, 16.232], [9.97, 5.846, 20.209], [8.038, 4.6, 19.731], [9.706, 7.126, 18.324], [7.859, 8.988, 16.178], [9.748, 11.064, 19.093], [7.881, 9.697, 18.605], [9.838, 11.782, 16.747], [8.719, 13.761, 16.641], [9.95, 15.791, 19.301], [8.294, 14.132, 18.893], [9.591, 16.6, 16.87], [5.704, 2.75, 14.825], [2.824, 1.426, 14.876], [-0.075, -0.114, 14.818], [4.296, 5.583, 14.858], [1.416, 4.072, 15.002], [5.711, 9.708, 14.797], [2.838, 8.301, 14.753], [-0.018, 6.889, 14.838], [4.243, 12.39, 14.839], [1.419, 11.114, 14.827], [4.92, 0.683, 13.26], [2.108, 13.134, 13.288], [6.349, 11.736, 13.225], [3.546, 3.468, 13.306], [0.702, 2.076, 13.284], [4.959, 7.614, 13.266], [2.122, 6.202, 13.297], [6.374, 4.839, 13.293], [3.536, 10.367, 13.268], [0.7, 8.988, 13.26], [4.239, 12.438, 11.662], [1.413, 11.056, 11.662], [5.652, 9.674, 11.662], [2.826, 1.382, 11.662], [7.065, 13.82, 11.662], [4.239, 5.528, 11.662], [1.413, 4.146, 11.662], [5.652, 2.764, 11.662], [2.826, 8.292, 11.662], [7.065, 6.91, 11.662], [3.532, 10.365, 10.112], [0.706, 8.983, 10.112], [4.946, 7.601, 10.112], [2.12, 13.129, 10.112], [6.358, 11.747, 10.112], [3.532, 3.455, 10.112], [0.706, 2.073, 10.112], [4.946, 0.691, 10.112], [2.12, 6.219, 10.112], [6.358, 4.837, 10.112], [2.826, 8.292, 8.471], [0.0, 6.91, 8.471], [4.239, 5.528, 8.471], [1.413, 11.056, 8.471], [5.652, 9.674, 8.471], [2.826, 1.382, 8.471], [0.0, 0.0, 8.471], [4.239, 12.438, 8.471], [1.413, 4.146, 8.471], [5.652, 2.764, 8.471], [2.12, 6.219, 7.048], [6.358, 4.837, 7.048], [3.532, 3.455, 7.048], [0.706, 8.983, 7.048], [4.946, 7.601, 7.048], [2.12, 13.129, 7.048], [6.358, 11.747, 7.048], [3.532, 10.365, 7.048], [0.706, 2.073, 7.048], [4.946, 0.691, 7.048]]}}, {"contact_thickness": "7 planes", "contact_strains": [-0.0005, -0.0224], "area_A2": 97.64, "weight": 0.5, "values": {"electron_barrier_eV": 1.032, "hole_barrier_eV": 1.367, "work_function_of_slab_underside_eV": 4.217, "vacuum_level_change_on_adding_sheet_eV": 0.142, "rigid_work_of_separation_J_per_m2": 5.236, "spacing_between_outer_planes_A": 1.63}, "largest_force_eV_per_A": 0.094, "structure_from_learned_potential": {"cell_A": [[7.065, 0.0, 0.0], [0.0, 13.82, 0.0], [0.0, 0.0, 28.439]], "symbols": ["Ge", "Ge", "S", "S", "Ge", "Ge", "S", "S", "Ge", "Ge", "S", "S", "Ge", "Ge", "S", "S", "Ge", "Ge", "S", "S", "Ge", "Ge", "S", "S", "W", "W", "W", "W", "W", "W", "W", "W", "W", "W", "W", "W", "W", "W", "W", "W", "W", "W", "W", "W", "W", "W", "W", "W", "W", "W", "W", "W", "W", "W", "W", "W", "W", "W", "W", "W", "W", "W", "W", "W", "W", "W", "W", "W", "W", "W", "W", "W", "W", "W", "W", "W", "W", "W", "W", "W", "W", "W", "W", "W", "W", "W", "W", "W", "W", "W", "W", "W", "W", "W"], "positions_A": [[4.435, 8.376, 18.263], [5.756, 10.579, 20.771], [4.095, 8.851, 20.526], [5.593, 11.245, 18.426], [5.015, 14.438, 17.685], [5.955, 14.866, 21.439], [4.203, 13.416, 21.015], [5.699, 16.148, 19.333], [3.618, 17.349, 17.607], [5.735, 19.83, 20.845], [3.876, 18.494, 20.89], [5.588, 20.169, 18.373], [7.778, 9.03, 17.756], [9.457, 10.58, 20.743], [7.641, 9.199, 20.173], [9.587, 11.676, 18.477], [7.539, 12.87, 18.604], [9.427, 14.777, 21.285], [7.548, 13.087, 20.947], [9.075, 15.177, 18.939], [7.739, 17.07, 18.705], [9.252, 20.012, 20.523], [7.64, 18.273, 20.72], [9.123, 20.012, 17.798], [5.759, 2.769, 16.447], [2.833, 1.358, 16.484], [0.014, -0.011, 16.302], [4.238, 5.654, 16.447], [1.426, 4.209, 16.444], [5.67, 9.752, 16.484], [2.746, 8.193, 16.414], [0.006, 6.89, 16.476], [4.218, 12.3, 16.594], [1.477, 11.05, 16.367], [4.928, 0.686, 14.874], [2.154, 13.14, 14.863], [6.369, 11.762, 14.861], [3.55, 3.456, 14.861], [0.72, 2.068, 14.873], [4.952, 7.626, 14.85], [2.11, 6.22, 14.791], [6.37, 4.824, 14.87], [3.52, 10.36, 14.871], [0.684, 8.982, 14.825], [4.239, 12.438, 13.262], [1.413, 11.056, 13.262], [5.652, 9.674, 13.262], [2.826, 1.382, 13.262], [7.065, 13.82, 13.262], [4.239, 5.528, 13.262], [1.413, 4.146, 13.262], [5.652, 2.764, 13.262], [2.826, 8.292, 13.262], [7.065, 6.91, 13.262], [3.532, 10.365, 11.656], [0.706, 8.983, 11.656], [4.946, 7.601, 11.656], [2.12, 13.129, 11.656], [6.358, 11.747, 11.656], [3.532, 3.455, 11.656], [0.706, 2.073, 11.656], [4.946, 0.691, 11.656], [2.12, 6.219, 11.656], [6.358, 4.837, 11.656], [2.826, 8.292, 10.085], [0.0, 6.91, 10.085], [4.239, 5.528, 10.085], [1.413, 11.056, 10.085], [5.652, 9.674, 10.085], [2.826, 1.382, 10.085], [0.0, 0.0, 10.085], [4.239, 12.438, 10.085], [1.413, 4.146, 10.085], [5.652, 2.764, 10.085], [2.12, 6.219, 8.426], [6.358, 4.837, 8.426], [3.532, 3.455, 8.426], [0.706, 8.983, 8.426], [4.946, 7.601, 8.426], [2.12, 13.129, 8.426], [6.358, 11.747, 8.426], [3.532, 10.365, 8.426], [0.706, 2.073, 8.426], [4.946, 0.691, 8.426], [1.413, 4.146, 7.0], [5.652, 2.764, 7.0], [2.826, 1.382, 7.0], [7.065, 6.91, 7.0], [4.239, 5.528, 7.0], [1.413, 11.056, 7.0], [5.652, 9.674, 7.0], [2.826, 8.292, 7.0], [7.065, 13.82, 7.0], [4.239, 12.438, 7.0]]}, "structure_after_dft": {"cell_A": [[7.065, 0.0, 0.0], [0.0, 13.82, 0.0], [0.0, 0.0, 28.439]], "symbols": ["Ge", "Ge", "S", "S", "Ge", "Ge", "S", "S", "Ge", "Ge", "S", "S", "Ge", "Ge", "S", "S", "Ge", "Ge", "S", "S", "Ge", "Ge", "S", "S", "W", "W", "W", "W", "W", "W", "W", "W", "W", "W", "W", "W", "W", "W", "W", "W", "W", "W", "W", "W", "W", "W", "W", "W", "W", "W", "W", "W", "W", "W", "W", "W", "W", "W", "W", "W", "W", "W", "W", "W", "W", "W", "W", "W", "W", "W", "W", "W", "W", "W", "W", "W", "W", "W", "W", "W", "W", "W", "W", "W", "W", "W", "W", "W", "W", "W", "W", "W", "W", "W"], "positions_A": [[4.429, 8.266, 18.262], [5.711, 10.244, 20.915], [4.024, 8.608, 20.498], [5.322, 11.085, 18.464], [4.972, 14.51, 17.872], [5.651, 14.034, 21.832], [3.726, 12.723, 21.488], [5.288, 15.335, 20.014], [3.636, 17.288, 17.783], [5.471, 19.33, 20.652], [3.598, 17.965, 20.183], [5.564, 20.098, 18.321], [7.748, 9.018, 17.754], [9.356, 10.404, 20.728], [7.526, 8.921, 20.115], [9.613, 11.627, 18.479], [7.225, 12.356, 18.421], [9.204, 14.31, 20.993], [7.417, 12.632, 20.754], [8.556, 14.825, 18.409], [7.334, 16.81, 18.299], [9.018, 19.647, 20.316], [7.37, 17.895, 20.389], [9.076, 19.949, 17.751], [5.665, 2.768, 16.362], [2.81, 1.377, 16.436], [0.037, 0.068, 16.456], [4.216, 5.575, 16.41], [1.494, 4.191, 16.382], [5.645, 9.708, 16.469], [2.737, 8.174, 16.422], [0.009, 6.869, 16.426], [4.248, 12.389, 16.578], [1.464, 11.038, 16.415], [4.944, 0.674, 14.869], [2.136, 13.129, 14.877], [6.369, 11.76, 14.89], [3.536, 3.457, 14.822], [0.72, 2.08, 14.848], [4.931, 7.608, 14.871], [2.113, 6.219, 14.784], [6.363, 4.839, 14.85], [3.527, 10.364, 14.869], [0.681, 8.977, 14.832], [4.239, 12.438, 13.26], [1.413, 11.056, 13.26], [5.652, 9.674, 13.26], [2.826, 1.382, 13.26], [7.065, 13.82, 13.26], [4.239, 5.528, 13.26], [1.413, 4.146, 13.26], [5.652, 2.764, 13.26], [2.826, 8.292, 13.26], [7.065, 6.91, 13.26], [3.532, 10.365, 11.679], [0.706, 8.983, 11.679], [4.946, 7.601, 11.679], [2.12, 13.129, 11.679], [6.358, 11.747, 11.679], [3.532, 3.455, 11.679], [0.706, 2.073, 11.679], [4.946, 0.691, 11.679], [2.12, 6.219, 11.679], [6.358, 4.837, 11.679], [2.826, 8.292, 10.099], [0.0, 6.91, 10.099], [4.239, 5.528, 10.099], [1.413, 11.056, 10.099], [5.652, 9.674, 10.099], [2.826, 1.382, 10.099], [0.0, 0.0, 10.099], [4.239, 12.438, 10.099], [1.413, 4.146, 10.099], [5.652, 2.764, 10.099], [2.12, 6.219, 8.469], [6.358, 4.837, 8.469], [3.532, 3.455, 8.469], [0.706, 8.983, 8.469], [4.946, 7.601, 8.469], [2.12, 13.129, 8.469], [6.358, 11.747, 8.469], [3.532, 10.365, 8.469], [0.706, 2.073, 8.469], [4.946, 0.691, 8.469], [1.413, 4.146, 7.042], [5.652, 2.764, 7.042], [2.826, 1.382, 7.042], [7.065, 6.91, 7.042], [4.239, 5.528, 7.042], [1.413, 11.056, 7.042], [5.652, 9.674, 7.042], [2.826, 8.292, 7.042], [7.065, 13.82, 7.042], [4.239, 12.438, 7.042]]}}], "notes_on_the_results": {"notes": ["in the first cell, the atoms of the sheet's lowest plane lie from 1.31 to 1.99 Å over the contact's top plane, and the barriers are means over places that differ by up to 1.07 eV", "in the second cell, the atoms of the sheet's lowest plane lie from 1.32 to 1.99 Å over the contact's top plane, and the barriers are means over places that differ by up to 1.31 eV", "a bond in the sheet has changed by over 10%, so the barriers only say where the free sheet's edges would lie"]}, "run_times": ["starting structure from the learned potential PET-MAD, 2 runs (84 to 94 atoms): 68 to 119 s each on 16 vCPUs (AMD EPYC, Intel Xeon).", "r²SCAN+rVV10 relaxation in our DFT code, 2 runs (84 to 94 atoms): 2,794 to 3,800 s each on 16 vCPUs (AMD EPYC).", "r²SCAN+rVV10 single point in our DFT code, 2 runs (84 to 94 atoms): 106 to 109 s each on 60 vCPUs (AMD EPYC).", "r²SCAN+rVV10 single points on the whole and its two parts in our DFT code, 2 runs (84 to 94 atoms): 382 to 742 s each on 16 vCPUs (AMD EPYC)."]}